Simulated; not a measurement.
{"formula": "Mg5GaSn4", "space_group": "P4/mmm", "property": "orbital make-up of the electronic states", "method": {"name": "r²SCAN, with Löwdin's projections of the states", "program": "our DFT code", "known_error": "In our tests on 61 crystals, our DFT code and VASP agreed within 0.05 eV on a centre and 1 point on a share nine times in ten, but another choice of orbitals often changes a share by 10 to 60% of itself, and typically moves a centre by 0.1 eV, or by 0.3 for an early metal's d and 0.7 for a metal's p."}, "notes": ["Our DFT code projects the states on free atoms' orbitals, made orthogonal by Löwdin's method, and our own script averages over energy, so counts and shares are approximate.", "A shell's centre is the mean energy of the middle 80% of its filled states, over all its element's atoms, and its marks are the means around their 10% and 90% points. Its count includes its share of the bonds, so a formally empty shell has one too.", "Energies are from the Fermi level, and states are counted down to −17 eV. A shell may have gaps between its marks, so its centre is a mean and needn't be a level. Weight in a distant band can pull a mark far out, and the centre too.", "Densities of states are of both spins, and are converged to about 5%, except beside narrow peaks and in dips. Those at the Fermi level are averaged over about 0.1 eV, so beside a steep edge they take in its tail.", "The rest of the states lies in shells that aren't named, such as most elements' outer s, or in no orbital, as between the atoms. Most metals' empty p shells aren't projected on, so their neighbours' counts and shares take in part of that weight.", "These states are calculated without spin–orbit coupling, which would split Sn 5p.", "The remaining notes are on the crystal's structure and ground state.", "r²SCAN puts grey tin, the reference for Sn, about 0.1 eV per atom too far below white tin, the metal (against the real difference in Mehl et al., arXiv:2010.07168). So a metal's formation energy can be about 0.1 eV too high for each Sn atom, as our fit to measured intermetallics also finds, with a wide scatter. That changes its energy above the hull only where elemental Sn is a competing phase."], "caution": "The crystal's structure or ground state is in some doubt; see the notes after the results.", "structure": {"cell": {"a": 3.272, "c": 21}, "sites": [["Mg", "1a", 0, 0, 0], ["Mg", "2g", 0, 0, 0.2062], ["Mg", "2g", 0, 0, 0.4149], ["Ga", "1d", 0.5, 0.5, 0.5], ["Sn", "2h", 0.5, 0.5, 0.103], ["Sn", "2h", 0.5, 0.5, 0.3096]], "relaxed_in": "r²SCAN", "starting_structure": "a calculated one from the Alexandria database"}, "values": {"filled_shells": {"Ga 4s": {"electrons_per_atom": 1.6, "centre_eV": -5.9, "lower_mark_eV": -8.6, "upper_mark_eV": -1.6}, "Ga 4p": {"electrons_per_atom": 2.8, "centre_eV": -2.83, "lower_mark_eV": -6.8, "upper_mark_eV": -0.6}, "Sn 5s": {"electrons_per_atom": 1.7, "centre_eV": -7.2, "lower_mark_eV": -9.9, "upper_mark_eV": -2.1}, "Sn 5p": {"electrons_per_atom": 3.3, "centre_eV": -3.12, "lower_mark_eV": -7.0, "upper_mark_eV": -0.7}}, "states_at_the_fermi_level_per_eV_per_atom": 0.39, "mean_states_per_eV_per_atom_in_ranges_from_the_fermi_level": {"−1.5 to 0 eV": 0.38, "−0.3 to 0 eV": 0.39, "0 to 0.3 eV": 0.36, "0 to 1.5 eV": 0.41}, "shares_at_the_fermi_level_percent": {"Sn 5p": 47, "Ga 4p": 14, "Sn 5s": 8, "Ga 4s": 3, "the rest": 29}, "states_at_the_fermi_level_per_eV_per_atom_of_its_element": {"Ga 4s": 0.1, "Ga 4p": 0.55, "Sn 5s": 0.076, "Sn 5p": 0.47}}, "ground_state": {"method": "r²SCAN", "program": "our DFT code", "energy_above_hull_meV_per_atom": 115, "magnetic_order": "none"}, "notes_on_the_results": {"notes": ["Within 1.5 eV of the Fermi level the density of states, per eV and atom and averaged over about 0.1 eV, is highest (0.46) at +1.30 eV. Within 1.5 eV of the Fermi level it is lowest (0.34) at −0.95 eV.", "The remaining notes are on the crystal's structure and ground state.", "The crystal's relaxation moved far from the starting structure."]}, "run_times": {"this_property": ["Our DFT code, r²SCAN single point with density of states (10 atoms, 363 k-points, 1,600-point k-mesh for the density of states): 20 s on 16 vCPUs (AMD EPYC)."]}}